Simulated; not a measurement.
{"formula": "LaFeNi", "space_group": "Imma", "property": "altermagnetism and spin splitting", "method": {"name": "r²SCAN", "program": "dft", "known_error": "Its classing of a given order agreed with a second analysis for all 137 antiferromagnets in our tests, so it is as sure as the calculated order and structure."}, "notes": ["The remaining notes are on the crystal's structure and ground state.", "r²SCAN puts the magnetic metals Cr, Fe and Co too low in energy beside many of their compounds, so one that has been made can seem unstable, most of all where that element is among its competing phases.", "r²SCAN can give a metal moments that are too large, or that the real one lacks, and can choose the wrong order."], "caution": "The crystal's structure or ground state is in some doubt; see the notes after the results.", "structure": {"cell": {"a": 4.985, "b": 5.536, "c": 7.58}, "sites": [["La", "4e", 0, 0.25, 0.6186], ["Ni", "4a", 0, 0, 0], ["Fe", "4c", 0.25, 0.25, 0.25]], "relaxed_in": "r²SCAN", "starting_structure": "a guess, made by putting other elements into a known structure and scaling its cell"}, "values": {"is_altermagnet": false, "largest_spin_moment_within_a_sphere_μB": 2.74, "best_other_order_less_best_altermagnet_meV_per_magnetic_atom": -275}, "ground_state": {"method": "r²SCAN", "program": "dft", "energy_above_hull_meV_per_atom": 179, "magnetic_order": "antiferromagnetic"}, "notes_on_the_results": {"notes": ["In the calculated order, spins are parallel out to 2.49 Å, and opposed in half of the Fe–Fe pairs at 4.69 Å and in none at 4.99 Å. The real crystal's pattern can be another.", "It isn't an altermagnet, since a translation takes one spin's atoms to the other's, which makes the two spins' bands the same at every k-point. Of the orders that were searched, the best altermagnet lies 275 meV per Fe higher. That compares the best order of each sort on the structure and k-points of the search's rougher runs, and so leaves out what each gains by relaxing.", "The remaining notes are on the crystal's structure and ground state.", "In its magnetic order, a distortion strains the crystal by up to 0.7% and shifts atoms by up to 0.02 Å, which is averaged out in the structure that is given."]}}